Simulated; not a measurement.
{"formula": "BaTiOF4", "space_group": "Pbcm", "property": "shifts of the vibrations at Γ with pressure", "method": {"name": "harmonic modes at Γ, from force constants by perturbation theory in r²SCAN, in cells with 2% less and more volume, with the shape and atoms relaxed", "program": "The DFT code, with our own scripts for the modes and their slopes", "known_error": "In our tests on 14 insulators without moments, half of 62 measured slopes, all under 10 cm⁻¹ per GPa, were met within 0.4, and nine in ten within 1.1."}, "notes": ["A Grüneisen parameter is −d ln ν/d ln V, and a slope is that times the frequency over the bulk modulus, both at zero pressure and 0 K.", "Under 50 cm⁻¹ neither a Grüneisen parameter nor a slope counts as a value, since a small error in the forces can change them much.", "In our tests, two codes' Grüneisen parameters differed by up to 0.15 for lines above 170 cm⁻¹, and mostly by up to 0.4 for those from 90 to 150, and none under 90 was compared. For a line near 90 cm⁻¹ that pressure softens fast, they were −5.9 and −4.4.", "Polar modes are taken at their transverse frequencies.", "The remaining notes are on the crystal's structure and ground state.", "In a wide-gap oxide of Ti, V, Nb, Ta, Mo or W, the gap in r²SCAN is typically 0 to 15% below the measured edge of absorption, by our tests."], "structure": {"cell": {"a": 5.152, "b": 13.741, "c": 5.532}, "sites": [["Ba", "4d", 0.2415, 0.0932, 0.25], ["Ti", "4d", 0.186, 0.8232, 0.25], ["O", "4c", 0.9533, 0.25, 0], ["F", "4d", 0.1023, 0.4134, 0.25], ["F", "4d", 0.4905, 0.2647, 0.25], ["F", "8e", 0.3188, 0.5816, 0.5126]], "relaxed_in": "r²SCAN", "starting_structure": "a measured one from the Crystallography Open Database"}, "values": {"highest_mode_slope_cm-1_per_GPa": 5.6, "highest_mode_gruneisen_parameter": 0.37, "least_gruneisen_parameter_of_modes_from_50_cm-1": -0.22, "modes": [{"frequency_cm-1": 44, "symmetry": "Ag", "allowed_in": "Raman", "gruneisen_parameter": null, "slope_cm-1_per_GPa": null, "kinetic_energy_and_motion": "Ba 51%, F 25%, Ti 19%"}, {"frequency_cm-1": 52, "symmetry": "B2g", "allowed_in": "Raman", "gruneisen_parameter": 1.4, "slope_cm-1_per_GPa": 1.3, "kinetic_energy_and_motion": "Ba 51%, Ti 24%, F 15%"}, {"frequency_cm-1": 59, "symmetry": "Au", "allowed_in": "neither Raman nor infrared", "gruneisen_parameter": 2.2, "slope_cm-1_per_GPa": 2.3, "kinetic_energy_and_motion": "Ba 91%"}, {"frequency_cm-1": 65, "symmetry": "B2g", "allowed_in": "Raman", "gruneisen_parameter": 2.7, "slope_cm-1_per_GPa": 3.1, "kinetic_energy_and_motion": "F 77%, Ba 17%"}, {"frequency_cm-1": 67, "symmetry": "B2u", "allowed_in": "infrared", "gruneisen_parameter": 2.0, "slope_cm-1_per_GPa": 2.4, "kinetic_energy_and_motion": "Ba 81%, F 15%"}, {"frequency_cm-1": 74, "symmetry": "B3g", "allowed_in": "Raman", "gruneisen_parameter": 2.7, "slope_cm-1_per_GPa": 3.5, "kinetic_energy_and_motion": "Ba 67%, F 33%"}, {"frequency_cm-1": 74, "symmetry": "B1u", "allowed_in": "infrared", "gruneisen_parameter": 2.7, "slope_cm-1_per_GPa": 3.5, "kinetic_energy_and_motion": "F 57%, Ba 33%"}, {"frequency_cm-1": 79, "symmetry": "B1g", "allowed_in": "Raman", "gruneisen_parameter": 2.1, "slope_cm-1_per_GPa": 2.9, "kinetic_energy_and_motion": "Ba 72%, F 20%"}, {"frequency_cm-1": 83, "symmetry": "Ag", "allowed_in": "Raman", "gruneisen_parameter": 1.1, "slope_cm-1_per_GPa": 1.7, "kinetic_energy_and_motion": "Ba 72%, F 17%"}, {"frequency_cm-1": 88, "symmetry": "B1u", "allowed_in": "infrared", "gruneisen_parameter": 3.4, "slope_cm-1_per_GPa": 5.3, "kinetic_energy_and_motion": "F 72%, O 26%"}, {"frequency_cm-1": 95, "symmetry": "B1g", "allowed_in": "Raman", "gruneisen_parameter": 2.4, "slope_cm-1_per_GPa": 3.9, "kinetic_energy_and_motion": "Ba 94%"}, {"frequency_cm-1": 100, "symmetry": "Au", "allowed_in": "neither Raman nor infrared", "gruneisen_parameter": 2.1, "slope_cm-1_per_GPa": 3.7, "kinetic_energy_and_motion": "F 94%"}, {"frequency_cm-1": 102, "symmetry": "B3u", "allowed_in": "infrared", "gruneisen_parameter": 2.5, "slope_cm-1_per_GPa": 4.5, "kinetic_energy_and_motion": "Ba 47%, F 32%"}, {"frequency_cm-1": 107, "symmetry": "B3g", "allowed_in": "Raman", "gruneisen_parameter": 2.5, "slope_cm-1_per_GPa": 4.7, "kinetic_energy_and_motion": "F 64%, Ba 30%"}, {"frequency_cm-1": 107, "symmetry": "B2g", "allowed_in": "Raman", "gruneisen_parameter": 2.5, "slope_cm-1_per_GPa": 4.7, "kinetic_energy_and_motion": "F 63%, O 27%"}, {"frequency_cm-1": 108, "symmetry": "B2u", "allowed_in": "infrared", "gruneisen_parameter": 3.1, "slope_cm-1_per_GPa": 5.8, "kinetic_energy_and_motion": "F 50%, Ba 34%"}, {"frequency_cm-1": 111, "symmetry": "Ag", "allowed_in": "Raman", "gruneisen_parameter": 2.3, "slope_cm-1_per_GPa": 4.5, "kinetic_energy_and_motion": "Ba 56%, F 30%"}, {"frequency_cm-1": 111, "symmetry": "B1g", "allowed_in": "Raman", "gruneisen_parameter": 2.4, "slope_cm-1_per_GPa": 4.7, "kinetic_energy_and_motion": "F 58%, Ba 27%"}, {"frequency_cm-1": 115, "symmetry": "B3u", "allowed_in": "infrared", "gruneisen_parameter": 1.0, "slope_cm-1_per_GPa": 2.0, "kinetic_energy_and_motion": "Ba 90%"}, {"frequency_cm-1": 134, "symmetry": "B2g", "allowed_in": "Raman", "gruneisen_parameter": 3.7, "slope_cm-1_per_GPa": 8.7, "kinetic_energy_and_motion": "F 72%, Ba 19%"}, {"frequency_cm-1": 136, "symmetry": "B1g", "allowed_in": "Raman", "gruneisen_parameter": 1.7, "slope_cm-1_per_GPa": 4.0, "kinetic_energy_and_motion": "F 55%, Ti 36%"}, {"frequency_cm-1": 137, "symmetry": "B2u", "allowed_in": "infrared", "gruneisen_parameter": 1.9, "slope_cm-1_per_GPa": 4.7, "kinetic_energy_and_motion": "F 54%, Ba 34%"}, {"frequency_cm-1": 150, "symmetry": "Ag", "allowed_in": "Raman", "gruneisen_parameter": 1.9, "slope_cm-1_per_GPa": 5.0, "kinetic_energy_and_motion": "F 78%, Ba 17%"}, {"frequency_cm-1": 152, "symmetry": "B1u", "allowed_in": "infrared", "gruneisen_parameter": 2.9, "slope_cm-1_per_GPa": 7.7, "kinetic_energy_and_motion": "F 73%, Ba 17%"}, {"frequency_cm-1": 153, "symmetry": "B3u", "allowed_in": "infrared", "gruneisen_parameter": 1.3, "slope_cm-1_per_GPa": 3.6, "kinetic_energy_and_motion": "F 85%"}, {"frequency_cm-1": 158, "symmetry": "B3g", "allowed_in": "Raman", "gruneisen_parameter": 1.9, "slope_cm-1_per_GPa": 5.4, "kinetic_energy_and_motion": "F 94%"}, {"frequency_cm-1": 174, "symmetry": "Au", "allowed_in": "neither Raman nor infrared", "gruneisen_parameter": 2.41, "slope_cm-1_per_GPa": 7.4, "kinetic_energy_and_motion": "F 89%"}, {"frequency_cm-1": 182, "symmetry": "B2u", "allowed_in": "infrared", "gruneisen_parameter": 0.7, "slope_cm-1_per_GPa": 2.2, "kinetic_energy_and_motion": "F 76%"}, {"frequency_cm-1": 184, "symmetry": "Ag", "allowed_in": "Raman", "gruneisen_parameter": 0.52, "slope_cm-1_per_GPa": 1.7, "kinetic_energy_and_motion": "F 82%"}, {"frequency_cm-1": 184, "symmetry": "B1g", "allowed_in": "Raman", "gruneisen_parameter": 0.82, "slope_cm-1_per_GPa": 2.7, "kinetic_energy_and_motion": "F 72%, Ti 19%"}, {"frequency_cm-1": 186, "symmetry": "B3u", "allowed_in": "infrared", "gruneisen_parameter": 0.87, "slope_cm-1_per_GPa": 2.9, "kinetic_energy_and_motion": "F 88%"}, {"frequency_cm-1": 187, "symmetry": "B2g", "allowed_in": "Raman", "gruneisen_parameter": 0.88, "slope_cm-1_per_GPa": 2.9, "kinetic_energy_and_motion": "F 62%, O 28%"}, {"frequency_cm-1": 189, "symmetry": "B1u", "allowed_in": "infrared", "gruneisen_parameter": 1.31, "slope_cm-1_per_GPa": 4.3, "kinetic_energy_and_motion": "F 61%, O 29%"}, {"frequency_cm-1": 204, "symmetry": "Au", "allowed_in": "neither Raman nor infrared", "gruneisen_parameter": 0.87, "slope_cm-1_per_GPa": 3.1, "kinetic_energy_and_motion": "F 88%"}, {"frequency_cm-1": 209, "symmetry": "B3g", "allowed_in": "Raman", "gruneisen_parameter": 0.92, "slope_cm-1_per_GPa": 3.4, "kinetic_energy_and_motion": "F 83%"}, {"frequency_cm-1": 222, "symmetry": "B2u", "allowed_in": "infrared", "gruneisen_parameter": 0.58, "slope_cm-1_per_GPa": 2.3, "kinetic_energy_and_motion": "F 82%, Ti 16%"}, {"frequency_cm-1": 229, "symmetry": "B1g", "allowed_in": "Raman", "gruneisen_parameter": 0.25, "slope_cm-1_per_GPa": 1.0, "kinetic_energy_and_motion": "F 75%, Ti 19%"}, {"frequency_cm-1": 245, "symmetry": "Ag", "allowed_in": "Raman", "gruneisen_parameter": 0.48, "slope_cm-1_per_GPa": 2.1, "kinetic_energy_and_motion": "F 76%, Ti 21%"}, {"frequency_cm-1": 248, "symmetry": "B3u", "allowed_in": "infrared", "gruneisen_parameter": 0.34, "slope_cm-1_per_GPa": 1.5, "kinetic_energy_and_motion": "F 64%, Ti 31%"}, {"frequency_cm-1": 252, "symmetry": "B1u", "allowed_in": "infrared", "gruneisen_parameter": 0.82, "slope_cm-1_per_GPa": 3.6, "kinetic_energy_and_motion": "F 66%, O 19%, Ti 15%"}, {"frequency_cm-1": 257, "symmetry": "B2g", "allowed_in": "Raman", "gruneisen_parameter": 0.89, "slope_cm-1_per_GPa": 4.0, "kinetic_energy_and_motion": "F 56%, O 23%, Ti 20%"}, {"frequency_cm-1": 261, "symmetry": "Au", "allowed_in": "neither Raman nor infrared", "gruneisen_parameter": 1.13, "slope_cm-1_per_GPa": 5.2, "kinetic_energy_and_motion": "F 79%, O 17%"}, {"frequency_cm-1": 279, "symmetry": "B3g", "allowed_in": "Raman", "gruneisen_parameter": 1.26, "slope_cm-1_per_GPa": 6.2, "kinetic_energy_and_motion": "F 82%, O 15%"}, {"frequency_cm-1": 279, "symmetry": "B2u", "allowed_in": "infrared", "gruneisen_parameter": -0.22, "slope_cm-1_per_GPa": -1.1, "kinetic_energy_and_motion": "F 62%, Ti 34%"}, {"frequency_cm-1": 280, "symmetry": "B1u", "allowed_in": "infrared", "gruneisen_parameter": 0.85, "slope_cm-1_per_GPa": 4.2, "kinetic_energy_and_motion": "F 51%, Ti 36%"}, {"frequency_cm-1": 288, "symmetry": "B1g", "allowed_in": "Raman", "gruneisen_parameter": -0.13, "slope_cm-1_per_GPa": -0.7, "kinetic_energy_and_motion": "F 78%, Ti 19%"}, {"frequency_cm-1": 293, "symmetry": "B3u", "allowed_in": "infrared", "gruneisen_parameter": 0.22, "slope_cm-1_per_GPa": 1.1, "kinetic_energy_and_motion": "F 75%, Ti 16%"}, {"frequency_cm-1": 299, "symmetry": "Ag", "allowed_in": "Raman", "gruneisen_parameter": 0.3, "slope_cm-1_per_GPa": 1.6, "kinetic_energy_and_motion": "F 84%"}, {"frequency_cm-1": 299, "symmetry": "B2g", "allowed_in": "Raman", "gruneisen_parameter": 0.9, "slope_cm-1_per_GPa": 4.7, "kinetic_energy_and_motion": "F 62%, Ti 26%"}, {"frequency_cm-1": 323, "symmetry": "Au", "allowed_in": "neither Raman nor infrared", "gruneisen_parameter": 0.16, "slope_cm-1_per_GPa": 0.9, "kinetic_energy_and_motion": "F 54%, O 29%, Ti 17%"}, {"frequency_cm-1": 324, "symmetry": "B3g", "allowed_in": "Raman", "gruneisen_parameter": 0.17, "slope_cm-1_per_GPa": 1.0, "kinetic_energy_and_motion": "F 52%, O 30%, Ti 17%"}, {"frequency_cm-1": 325, "symmetry": "B2u", "allowed_in": "infrared", "gruneisen_parameter": 0.39, "slope_cm-1_per_GPa": 2.2, "kinetic_energy_and_motion": "F 71%, Ti 28%"}, {"frequency_cm-1": 333, "symmetry": "B1g", "allowed_in": "Raman", "gruneisen_parameter": 0.58, "slope_cm-1_per_GPa": 3.4, "kinetic_energy_and_motion": "F 87%"}, {"frequency_cm-1": 344, "symmetry": "Ag", "allowed_in": "Raman", "gruneisen_parameter": 0.49, "slope_cm-1_per_GPa": 2.9, "kinetic_energy_and_motion": "F 72%, Ti 18%"}, {"frequency_cm-1": 360, "symmetry": "B3u", "allowed_in": "infrared", "gruneisen_parameter": 0.53, "slope_cm-1_per_GPa": 3.4, "kinetic_energy_and_motion": "F 83%"}, {"frequency_cm-1": 374, "symmetry": "Au", "allowed_in": "neither Raman nor infrared", "gruneisen_parameter": 1.03, "slope_cm-1_per_GPa": 6.8, "kinetic_energy_and_motion": "F 87%; stretches Ti–F"}, {"frequency_cm-1": 381, "symmetry": "B1u", "allowed_in": "infrared", "gruneisen_parameter": 1.06, "slope_cm-1_per_GPa": 7.1, "kinetic_energy_and_motion": "F 89%; stretches Ti–F"}, {"frequency_cm-1": 391, "symmetry": "B2u", "allowed_in": "infrared", "gruneisen_parameter": 0.63, "slope_cm-1_per_GPa": 4.3, "kinetic_energy_and_motion": "O 70%, F 28%"}, {"frequency_cm-1": 391, "symmetry": "B1g", "allowed_in": "Raman", "gruneisen_parameter": 0.56, "slope_cm-1_per_GPa": 3.9, "kinetic_energy_and_motion": "O 57%, F 39%"}, {"frequency_cm-1": 392, "symmetry": "B3g", "allowed_in": "Raman", "gruneisen_parameter": 0.88, "slope_cm-1_per_GPa": 6.1, "kinetic_energy_and_motion": "F 87%; stretches Ti–F"}, {"frequency_cm-1": 403, "symmetry": "B2g", "allowed_in": "Raman", "gruneisen_parameter": 0.95, "slope_cm-1_per_GPa": 6.7, "kinetic_energy_and_motion": "F 89%; stretches Ti–F"}, {"frequency_cm-1": 404, "symmetry": "Ag", "allowed_in": "Raman", "gruneisen_parameter": 0.28, "slope_cm-1_per_GPa": 2.0, "kinetic_energy_and_motion": "F 92%; stretches Ti–F"}, {"frequency_cm-1": 411, "symmetry": "B1g", "allowed_in": "Raman", "gruneisen_parameter": 0.18, "slope_cm-1_per_GPa": 1.3, "kinetic_energy_and_motion": "F 69%, O 17%; stretches Ti–F"}, {"frequency_cm-1": 424, "symmetry": "B3u", "allowed_in": "infrared", "gruneisen_parameter": 0.51, "slope_cm-1_per_GPa": 3.8, "kinetic_energy_and_motion": "F 92%; stretches Ti–F"}, {"frequency_cm-1": 426, "symmetry": "B2u", "allowed_in": "infrared", "gruneisen_parameter": 0.52, "slope_cm-1_per_GPa": 3.9, "kinetic_energy_and_motion": "F 79%; stretches Ti–F"}, {"frequency_cm-1": 466, "symmetry": "B2u", "allowed_in": "infrared", "gruneisen_parameter": 0.47, "slope_cm-1_per_GPa": 3.9, "kinetic_energy_and_motion": "F 83%; stretches Ti–F"}, {"frequency_cm-1": 509, "symmetry": "Ag", "allowed_in": "Raman", "gruneisen_parameter": 0.33, "slope_cm-1_per_GPa": 2.9, "kinetic_energy_and_motion": "O 50%, Ti 28%, F 22%"}, {"frequency_cm-1": 511, "symmetry": "B3u", "allowed_in": "infrared", "gruneisen_parameter": 0.29, "slope_cm-1_per_GPa": 2.6, "kinetic_energy_and_motion": "O 46%, F 27%, Ti 27%"}, {"frequency_cm-1": 513, "symmetry": "B1u", "allowed_in": "infrared", "gruneisen_parameter": 0.77, "slope_cm-1_per_GPa": 6.9, "kinetic_energy_and_motion": "O 93%; stretches Ti–O"}, {"frequency_cm-1": 513, "symmetry": "B2g", "allowed_in": "Raman", "gruneisen_parameter": 0.77, "slope_cm-1_per_GPa": 6.9, "kinetic_energy_and_motion": "O 93%; stretches Ti–O"}, {"frequency_cm-1": 515, "symmetry": "Au", "allowed_in": "neither Raman nor infrared", "gruneisen_parameter": 0.55, "slope_cm-1_per_GPa": 5.0, "kinetic_energy_and_motion": "Ti 65%, O 32%"}, {"frequency_cm-1": 518, "symmetry": "B1g", "allowed_in": "Raman", "gruneisen_parameter": 0.79, "slope_cm-1_per_GPa": 7.2, "kinetic_energy_and_motion": "F 82%, Ti 16%; stretches Ti–F"}, {"frequency_cm-1": 520, "symmetry": "B3g", "allowed_in": "Raman", "gruneisen_parameter": 0.55, "slope_cm-1_per_GPa": 5.0, "kinetic_energy_and_motion": "Ti 65%, O 29%"}, {"frequency_cm-1": 549, "symmetry": "B2u", "allowed_in": "infrared", "gruneisen_parameter": 0.83, "slope_cm-1_per_GPa": 8.0, "kinetic_energy_and_motion": "F 65%, Ti 33%; stretches Ti–F"}, {"frequency_cm-1": 574, "symmetry": "Ag", "allowed_in": "Raman", "gruneisen_parameter": 0.59, "slope_cm-1_per_GPa": 6.0, "kinetic_energy_and_motion": "Ti 47%, F 46%; stretches Ti–F"}, {"frequency_cm-1": 576, "symmetry": "B3u", "allowed_in": "infrared", "gruneisen_parameter": 0.44, "slope_cm-1_per_GPa": 4.5, "kinetic_energy_and_motion": "Ti 50%, F 42%; stretches Ti–F"}, {"frequency_cm-1": 584, "symmetry": "Ag", "allowed_in": "Raman", "gruneisen_parameter": 0.55, "slope_cm-1_per_GPa": 5.7, "kinetic_energy_and_motion": "F 76%, Ti 23%; stretches Ti–F"}, {"frequency_cm-1": 585, "symmetry": "B3u", "allowed_in": "infrared", "gruneisen_parameter": 0.66, "slope_cm-1_per_GPa": 6.8, "kinetic_energy_and_motion": "F 75%, Ti 25%; stretches Ti–F"}, {"frequency_cm-1": 599, "symmetry": "B1g", "allowed_in": "Raman", "gruneisen_parameter": 0.54, "slope_cm-1_per_GPa": 5.7, "kinetic_energy_and_motion": "F 56%, Ti 35%; stretches Ti–F"}, {"frequency_cm-1": 820, "symmetry": "B2u", "allowed_in": "infrared", "gruneisen_parameter": 0.36, "slope_cm-1_per_GPa": 5.2, "kinetic_energy_and_motion": "O 88%; stretches Ti–O"}, {"frequency_cm-1": 858, "symmetry": "B1g", "allowed_in": "Raman", "gruneisen_parameter": 0.37, "slope_cm-1_per_GPa": 5.6, "kinetic_energy_and_motion": "O 84%; stretches Ti–O"}], "bulk_modulus_GPa": 57, "percent_change_of_axes_for_1_percent_of_volume": {"a": 0.71, "b": 0.13, "c": 0.16}}, "ground_state": {"method": "r²SCAN", "program": "dft", "energy_above_hull_meV_per_atom": 0, "magnetic_order": "none"}, "notes_on_the_results": {"notes": ["A separate calculation of its harmonic spectrum, by frozen waves, found no imaginary mode at its own wavevectors."]}, "run_times": {"this_property": ["r²SCAN relaxation in a fixed cell, 6 runs (28 atoms, 100 k-points): from 20 s (4 steps) to 33 s (5 steps) on 16 vCPUs (AMD EPYC), summing to 2.6 min.", "r²SCAN DFPT Γ-point phonons with their ground state, 3 runs (28 atoms, 24 k-points): 37 to 52 s each on 16 vCPUs (AMD EPYC), summing to 2.2 min.", "Together these used 78 vCPU-minutes."]}}